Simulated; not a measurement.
{"formula": "SrLaAsTe", "space_group": "R3m", "property": "dielectric response", "method": {"name": "r²SCAN perturbation theory for the field, and r²SCAN+rVV10 finite displacements for the vibrations, at 0 K", "program": "dft", "known_error": "In our tests against measurements, in r²SCAN, electronic permittivities of main-group and closed-shell compounds were typically 4% too high (65 crystals), and static ones under 20 were 4% off (85, mostly measured at room temperature)."}, "notes": ["In our tests on crystals that have gaps under 1.5 eV and no Pb or Bi, the electronic permittivity was up to 40% off.", "The indices and the reflectance, at normal incidence, hold well below the gap and above the vibrations, and the polarisability is by Clausius and Mossotti's relation. A single permittivity is a mean over directions, and the single index and the reflectance follow from the mean electronic permittivity. The principal indices are listed lowest first, and the birefringence is their spread.", "Tensors have x along a and y in the plane of a and b, and a Born tensor is that of the atom at its site's listed position, with a row for each direction of the field.", "The listed frequencies are harmonic, at Γ and transverse, with each degenerate set given once. Stability away from Γ wasn't calculated.", "The static permittivity is for a cell that keeps its shape, so it leaves out any part from a piezoelectric strain.", "The values leave out spin–orbit coupling.", "The remaining notes are on the crystal's structure and ground state.", "Without spin–orbit coupling, a narrow gap in r²SCAN+rVV10 of a compound of Sb, Te, Hg or Tl can be too wide as well as too narrow.", "With spin–orbit coupling a gap in r²SCAN+rVV10 is usually too narrow, so it needn't be nearer the real one than the gap without."], "caution": "Some of these results are doubtful; see the notes after them.", "values": {"static_permittivity": 16.9, "electronic_permittivity": 8.15, "ionic_permittivity": 8.71, "refractive_index": 2.85, "principal_refractive_indices": [2.75, 2.906, 2.906], "birefringence": 0.156, "reflectance_below_the_gap": 0.231, "electronic_polarisability_Å3_per_formula_unit": 22.2, "static_permittivity_tensor": [[18.2, 0, 0], [0, 18.2, 0], [0, 0, 14.1]], "electronic_permittivity_tensor": [[8.44, 0, 0], [0, 8.44, 0], [0, 0, 7.56]], "born_charges_e": [{"site": "Sr", "mean": 2.5, "tensor": [[2.24, 0, 0], [0, 2.24, 0], [0, 0, 3.01]]}, {"site": "La", "mean": 3.77, "tensor": [[4.3, 0, 0], [0, 4.3, 0], [0, 0, 2.72]]}, {"site": "As", "mean": -3.59, "tensor": [[-3.9, 0, 0], [0, -3.9, 0], [0, 0, -2.97]]}, {"site": "Te", "mean": -2.68, "tensor": [[-2.65, 0, 0], [0, -2.65, 0], [0, 0, -2.75]]}], "infrared_active_frequencies_cm-1": [91, 104, 123, 141, 150, 162], "permittivity_that_each_adds": [1.19, 0.55, 1.21, 4.78, 0.77, 0.22], "other_optical_frequencies_cm-1": [], "highest_polar_longitudinal_frequency_cm-1": 197}, "structure": {"cell": {"a": 4.511, "c": 22.513}, "sites": [["Sr", "3a", 0, 0, 0], ["La", "3a", 0, 0, 0.4833], ["As", "3a", 0, 0, 0.7485], ["Te", "3a", 0, 0, 0.241]], "relaxed_in": "r²SCAN+rVV10", "starting_structure": "a calculated one from the Alexandria database"}, "ground_state": {"method": "r²SCAN+rVV10", "program": "dft", "energy_above_hull_meV_per_atom": 73, "magnetic_order": "none"}, "notes_on_the_results": {"notes": ["The least direct gap is only 1.50 eV in r²SCAN+rVV10, whose gaps are usually too narrow, so the electronic permittivity and the figures that grow with it may be too large. In our tests r²SCAN's ε∞ was 7% above measurement in GaAs, but 29% in Cu₂O, whose band edge has d states.", "Of the 8.71 that the ions add to the mean permittivity, 4.78 comes from the vibration at 141 cm⁻¹ (kinetic energy 73% As, 16% La and 11% Sr), 1.21 from that at 123 cm⁻¹ (67% Te, 18% Sr and 13% La) and 1.19 from that at 91 cm⁻¹ (49% La, 31% Te and 16% Sr). The polar vibrations' mean frequency, weighted by what each adds and taken over inverse squares, is 125 cm⁻¹.", "The lowest optical vibration's kinetic energy is 49% La, 31% Te and 16% Sr, and the highest one's 51% La, 31% As and 18% Sr."]}, "run_times": {"this_property": ["r²SCAN+rVV10 finite-difference Γ-point phonons with their ground state (4 atoms, 196 k-points): 28 s on 16 vCPUs (Intel Xeon).", "r²SCAN DFPT permittivity and Born charges with their ground state (4 atoms, 196 k-points, further k-points of its own for the field's response): 63 s on 4 vCPUs (AMD EPYC).", "Together these used 12 vCPU-minutes."]}}